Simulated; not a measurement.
{"formula": "Co2VSe4", "space_group": "Cm", "property": "magnetic moments under pressure", "method": {"name": "r²SCAN, from cells of slightly less and more volume with the shape and atoms relaxed, at 0 K", "program": "dft", "known_error": "In our tests of r²SCAN on three strongly magnetic metals, the net moment's fall with pressure was within 12% of the measured one in two of them, but three times too small in YFe₂, and in 29 crystals whose d ln m/d ln V was 1 or more, another meta-GGA found no magnetic order in half, and typically differed by a factor of two in the rest."}, "notes": ["The remaining notes are on the crystal's structure and ground state.", "Without a U, r²SCAN can turn an insulating sulfide or selenide with moments into a metal, as r²SCAN did GaV₄S₈ in our tests, though most such metals had no gap in HSE06 either.", "r²SCAN can give a metal moments that are too large, or that the real one lacks, and can choose the wrong order."], "caution": "The crystal's structure or ground state is in some doubt; see the notes after the results.", "values": {"log_moment_slope_with_log_volume": 0.92, "hydrostatic_bulk_modulus_GPa": 81.5}, "structure": {"cell": {"a": 12.635, "b": 3.556, "c": 6.036, "beta": 117.18}, "sites": [["Co", "2a", 0, 0, 0], ["Co", "2a", 0.2731, 0, 0.3108], ["V", "2a", 0.5146, 0, 0.6116], ["Se", "2a", 0.1492, 0, 0.8658], ["Se", "2a", 0.3697, 0, 0.7602], ["Se", "2a", 0.626, 0, 0.3196], ["Se", "2a", 0.9003, 0, 0.278]], "relaxed_in": "r²SCAN", "starting_structure": "a calculated one from the Alexandria database"}, "ground_state": {"method": "r²SCAN", "program": "dft", "energy_above_hull_meV_per_atom": 56, "magnetic_order": "ferromagnetic"}, "notes_on_the_results": {"notes": ["With 2% less and more volume (steps of 0.02 in ln V), and the shape and atoms relaxed, in the same magnetic order, the pressure changes by +1.72 and −1.54 GPa, which is a bulk modulus of 81.5 GPa. Each 1% of volume changes a by 0.44%, b by 0.32% and c by 0.32%, and the angles too.", "The integral of the spin density's size, which is 0.65 μB per atom, changes by −1.87% when squeezed and by +1.81% when stretched, so d ln m/d ln V is 0.92. The net moment doesn't change.", "The remaining notes are on the crystal's structure and ground state.", "Another structure of this formula, one from the Materials Project in space group C2/m, lies 16 meV per atom below the crystal."]}, "run_times": {"this_property": ["r²SCAN relaxation in a fixed cell, 9 runs (7 atoms, 768 k-points, spin-polarised): from 26 s (2 steps) to 3.4 min (5 steps) on 16 vCPUs, summing to 14 min."]}}